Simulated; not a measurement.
{"formula": "La4SnBiO", "space_group": "Cmcm", "property": "Mössbauer parameters", "of": {"nucleus": "119Sn"}, "method": {"name": "r²SCAN+rVV10", "program": "dft", "known_error": "In our tests its isomer shifts missed 27 measured ones by 0.12 mm/s on average, and its splittings were typically a quarter off, and too large for tin(II)."}, "notes": ["The parameters are for atoms at rest. Velocities are for the γ ray of 23.87 keV. The splitting has the sign of eQVzz, for the excited level's tabulated quadrupole moment Q of −132 mb (Stone, IAEA, INDC(NDS)-0833, 2021).", "The hyperfine field rests on the calculated magnetic order, leaves out its orbital and dipolar parts, and isn't given as a value. At Sb in Pd₂MnSb it was 15% too large (Phys. Rev. C 13, OSTI 7362589).", "The isomer shift is against CaSnO₃ or SnO₂, from the density at the nucleus by a straight line that is fitted to the measured shifts of 27 sites. How well it ranks similar crystals hasn't been tested.", "Spin–orbit coupling is left out, which can move the gradients at and beside Sn and Bi. In our tests it moved some heavy elements' by next to nothing, and Bi's in Bi₂Se₃ by over half.", "The gradients are those of the magnetic state, whose order, uneven filling of the orbitals or slight distortion can give a site a gradient or an asymmetry that the structure's symmetry forbids.", "The remaining notes are on the crystal's structure and ground state.", "r²SCAN+rVV10 can give a metal moments that are too large, or that the real one lacks, and can choose the wrong order."], "values": {"sites": {"Sn": {"isomer_shift_mm_per_s": 1.84, "quadrupole_splitting_mm_per_s": -0.26, "Vzz_1e21_V_per_m2": 3.03, "asymmetry": 0.53, "Vzz_axis": "along c", "contact_hyperfine_field_T": null}}}, "structure": {"cell": {"a": 6.743, "b": 18.399, "c": 6.693}, "sites": [["La", "4c", 0, 0.0656, 0.25], ["La", "4c", 0, 0.4213, 0.25], ["La", "8d", 0.25, 0.25, 0], ["Sn", "4c", 0, 0.886, 0.25], ["Bi", "4c", 0, 0.611, 0.25], ["O", "4c", 0, 0.2925, 0.25]], "relaxed_in": "r²SCAN+rVV10", "starting_structure": "a calculated one from the Alexandria database"}, "ground_state": {"method": "r²SCAN+rVV10", "program": "dft", "energy_above_hull_meV_per_atom": 37, "magnetic_order": "ferromagnetic"}, "notes_on_the_results": {"notes": ["At Sn the calculation gives a contact hyperfine field of −4.5 T, counted as positive along the crystal's net spin moment.", "By Löwdin's projections, Sn's valence shell holds 1.39 s and 3.21 p electrons, of which the p orbital along the axis of Vzz holds 1.06 electrons, and the two across it 1.07 each on average. These counts move charge from anions to cations, so they compare only between sites with like neighbours, and to about 0.03 electron. In our tests an imbalance of under 0.2 electron followed the gradient poorly. In a few test crystals an s electron was worth about +3.6 mm/s of shift, and a p electron −0.4."]}, "run_times": {"this_property": ["r²SCAN+rVV10 single point with electric field gradients, 2 runs (14 atoms, spin-polarised): 74 s (216 k-points) and 3.7 min (480 k-points) on 16 vCPUs.", "r²SCAN+rVV10 single point (14 atoms, 240 k-points, spin-polarised): 1.7 min on 16 vCPUs (Intel Xeon).", "Together these used 1.8 vCPU-hours."]}}